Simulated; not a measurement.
{"formula": "C16H17N5O2", "space_group": "Cc", "property": "orbital make-up of the electronic states", "method": {"name": "r²SCAN+rVV10, with Löwdin's projections of the states", "program": "our DFT code", "known_error": "In our tests on 61 crystals, our DFT code and VASP agreed within 0.05 eV on a centre and 1 point on a share nine times in ten, but another choice of orbitals often changes a share by 10 to 60% of itself, and typically moves a centre by 0.1 eV, or by 0.3 for an early metal's d and 0.7 for a metal's p."}, "notes": ["Our DFT code projects the states on free atoms' orbitals, made orthogonal by Löwdin's method, and our own script averages over energy, so counts and shares are approximate.", "A shell's centre is the mean energy of the middle 80% of its filled states, over all its element's atoms, and its marks are the means around their 10% and 90% points. Its count includes its share of the bonds, so a formally empty shell has one too.", "What a shell has below the lowest energy that is counted, as in the 2s bands of N, O and F, is left out, so its count can be short.", "Energies are from the valence-band top, and states are counted down to −12 eV. A shell may have gaps between its marks, so its centre is a mean and needn't be a level. Weight in a distant band can pull a mark far out, and the centre too.", "The shares of the highest filled and the lowest empty state are means over any states that are degenerate with them. Those within 0.3 eV can differ, since a flatter band nearby can outweigh that state.", "The rest of the states lies in shells that aren't named, such as most elements' outer s, or in no orbital, as between the atoms.", "The remaining notes are on the crystal's structure and ground state.", "In a crystal of molecules, the gap in r²SCAN+rVV10 was typically 35 to 45% narrower than by G₀W₀ in our tests."], "values": {"filled_shells": {"C 2p": {"electrons_per_atom": 2.7, "centre_eV": -4.48, "lower_mark_eV": -8.5, "upper_mark_eV": -0.6}, "H 1s": {"electrons_per_atom": 0.6, "centre_eV": -4.93, "lower_mark_eV": -8.9, "upper_mark_eV": -2.8}, "O 2p": {"electrons_per_atom": 4.6, "centre_eV": -3.0, "lower_mark_eV": -6.3, "upper_mark_eV": -0.7}, "N 2p": {"electrons_per_atom": 3.3, "centre_eV": -4.64, "lower_mark_eV": -9.4, "upper_mark_eV": -0.5}}, "shares_within_0.3_eV_of_the_valence_band_top_percent": {"C 2p": 68, "N 2p": 22, "O 2p": 6, "H 1s": 3, "the rest": 1}, "shares_within_0.3_eV_of_the_conduction_band_bottom_percent": {"C 2p": 59, "O 2p": 23, "N 2p": 14, "H 1s": 2, "the rest": 3}, "shares_of_the_highest_filled_state_percent": {"C 2p": 77, "O 2p": 11, "N 2p": 10, "H 1s": 1, "the rest": 1}, "shares_of_the_lowest_empty_state_percent": {"C 2p": 58, "O 2p": 22, "N 2p": 15, "H 1s": 1, "the rest": 3}}, "structure": {"cell": {"a": 18.307, "b": 4.709, "c": 16.681, "beta": 95.64}, "sites": [["C", "4a", 0, -0.0298, 0], ["C", "4a", 0.0124, 0.4041, 0.8328], ["C", "4a", 0.0523, 0.3833, 0.2877], ["C", "4a", 0.0649, 0.0268, 0.0556], ["C", "4a", 0.0812, 0.123, 0.6276], ["C", "4a", 0.1473, -0.0181, 0.1639], ["C", "4a", 0.1704, 0.1956, 0.1137], ["C", "4a", 0.2143, 0.0401, 0.3958], ["C", "4a", 0.2388, 0.3533, 0.1306], ["C", "4a", 0.2464, 0.1678, 0.4726], ["C", "4a", 0.3138, 0.097, 0.5173], ["C", "4a", 0.3207, 0.2741, 0.5825], ["C", "4a", 0.3639, 0.4134, 0.8746], ["C", "4a", 0.382, 0.2895, 0.647], ["C", "4a", 0.4289, 0.403, 0.3697], ["C", "4a", 0.4434, 0.2221, 0.3089], ["H", "4a", 0.055, 0.1778, 0.3182], ["H", "4a", 0.0477, 0.2901, 0.6484], ["H", "4a", 0.0246, 0.6515, 0.7278], ["H", "4a", 0.1086, 0.4508, 0.2817], ["H", "4a", 0.1227, 0.3564, 1.0024], ["H", "4a", 0.1582, 0.1132, 0.3817], ["H", "4a", 0.177, 0.084, 0.7199], ["H", "4a", 0.2139, 0.1914, 0.9003], ["H", "4a", 0.2464, 0.0982, 0.3462], ["H", "4a", 0.3248, 0.5423, 0.3225], ["H", "4a", 0.3534, 0.0608, 0.004], ["H", "4a", 0.3787, 0.1889, 0.8747], ["H", "4a", 0.3638, 0.2512, 0.7063], ["H", "4a", 0.338, 0.4538, 0.9296], ["H", "4a", 0.4221, 0.1282, 0.634], ["H", "4a", 0.4077, 0.1858, 0.2547], ["H", "4a", 0.4086, 0.4972, 0.6484], ["O", "4a", 0.2791, 0.3085, 0.1922], ["O", "4a", 0.4554, 0.2915, 0.0163], ["N", "4a", 0.0398, 0.3094, 0.9041], ["N", "4a", 0.1195, 0.2188, 0.0489], ["N", "4a", 0.2129, 0.3762, 0.5074], ["N", "4a", 0.2584, 0.4425, 0.5754], ["N", "4a", 0.4886, 0.3794, 0.4271]], "relaxed_in": "r²SCAN+rVV10", "starting_structure": "a measured one from the Crystallography Open Database"}, "ground_state": {"method": "r²SCAN+rVV10", "program": "our DFT code", "energy_above_hull_meV_per_atom": 209, "magnetic_order": "none"}, "notes_on_the_results": {"notes": ["The remaining notes are on the crystal's structure and ground state.", "Its volume ends 8% smaller and its cell's c ends 8% shorter than in the measured structure from which it began. The calculation leaves out thermal and zero-point expansion."]}, "run_times": {"this_property": ["Our DFT code, r²SCAN+rVV10 single point with density of states (80 atoms, 108 k-points, 576-point k-mesh for the density of states): 12 min on 16 vCPUs (Intel Xeon)."]}}